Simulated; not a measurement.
{"formula": "Fe5Co6Zn", "space_group": "Immm", "property": "orbital make-up of the electronic states", "method": {"name": "r²SCAN, with Löwdin's projections of the states", "program": "our DFT code", "known_error": "In our tests on 61 crystals, our DFT code and VASP agreed within 0.05 eV on a centre and 1 point on a share nine times in ten, but another choice of orbitals often changes a share by 10 to 60% of itself, and typically moves a centre by 0.1 eV, or by 0.3 for an early metal's d and 0.7 for a metal's p."}, "notes": ["Our DFT code projects the states on free atoms' orbitals, made orthogonal by Löwdin's method, and our own script averages over energy, so counts and shares are approximate.", "A shell's centre is the mean energy of the middle 80% of its filled states, over all its element's atoms, and its marks are the means around their 10% and 90% points. Its count includes its share of the bonds, so a formally empty shell has one too.", "In our tests against measurement (in arXiv:1505.05245 and arXiv:2007.11150), r²SCAN put the d states of Zn and Cd 1.6 to 3.2 eV too high.", "Energies are from the Fermi level, and states are counted down to −12 eV, or −17 for Zn 3d. A shell may have gaps between its marks, so its centre is a mean and needn't be a level. Weight in a distant band can pull a mark far out, and the centre too.", "Densities of states are of both spins, and are converged to about 5%, except beside narrow peaks and in dips. Those at the Fermi level are averaged over about 0.1 eV, so beside a steep edge they take in its tail.", "The remaining notes are on the crystal's structure and ground state.", "r²SCAN puts the magnetic metals Cr, Fe and Co too low in energy beside many of their compounds, so one that has been made can seem unstable, most of all where that element is among its competing phases.", "r²SCAN can give a metal moments that are too large, or that the real one lacks, and can choose the wrong order."], "caution": "Some of these results are doubtful; see the notes after them.", "values": {"filled_shells": {"Fe 3d": {"electrons_per_atom": 6.7, "centre_eV": -3.17, "lower_mark_eV": -5.1, "upper_mark_eV": -1.4}, "Co 3d": {"electrons_per_atom": 7.8, "centre_eV": -2.43, "lower_mark_eV": -4.6, "upper_mark_eV": -0.9}, "Zn 3d": {"electrons_per_atom": 10.0, "centre_eV": -7.29, "lower_mark_eV": -7.4, "upper_mark_eV": -6.5}}, "states_at_the_fermi_level_per_eV_per_atom": 0.15, "mean_states_per_eV_per_atom_in_ranges_from_the_fermi_level": {"−1.5 to 0 eV": 0.92, "−0.3 to 0 eV": 0.41, "0 to 0.3 eV": 0.16, "0 to 1.5 eV": 0.66}, "shares_at_the_fermi_level_percent": {"Co 3d": 29, "Fe 3d": 16, "the rest": 55}, "states_at_the_fermi_level_per_eV_per_atom_of_its_element": {"Fe 3d": 0.055, "Co 3d": 0.087, "Zn 3d": 0.006}}, "structure": {"cell": {"a": 4.003, "b": 5.676, "c": 12.017}, "sites": [["Fe", "2a", 0, 0, 0], ["Fe", "4i", 0, 0, 0.3362], ["Fe", "4j", 0.5, 0, 0.167], ["Co", "4h", 0, 0.2589, 0.5], ["Co", "8l", 0, 0.2453, 0.1701], ["Zn", "2d", 0.5, 0, 0.5]], "relaxed_in": "r²SCAN", "starting_structure": "a calculated one from the Alexandria database"}, "ground_state": {"method": "r²SCAN", "program": "our DFT code", "energy_above_hull_meV_per_atom": 7, "magnetic_order": "ferromagnetic"}, "notes_on_the_results": {"notes": ["Within 1.5 eV of the Fermi level the density of states, per eV and atom and averaged over about 0.1 eV, is highest (1.99) at the lower end of that range. Within 1.5 eV of the Fermi level it is lowest (0.15) at +0.05 eV.", "The rest of the states lies in shells that aren't named, such as most elements' outer s, or in no orbital, as between the atoms. At the Fermi level it is so large that the named shells are a poor description. Most metals' empty p shells aren't projected on, so their neighbours' counts and shares take in part of that weight."]}, "run_times": {"this_property": ["Our DFT code, r²SCAN single point with density of states (12 atoms, 9×9×9 k-mesh, 17×17×17 k-mesh for the density of states, spin-polarised): 2.1 min on 16 vCPUs (AMD EPYC)."]}}